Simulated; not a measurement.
{"formula": "CeAu2Al2", "space_group": "P4/nmm", "property": "phonon spectrum", "method": {"name": "harmonic phonons by finite displacements in r²SCAN", "program": "The DFT code for the forces and phonopy 4.13 for the interpolation, with our own scripts for the force constants and sums", "known_error": "In our tests on crystals that r²SCAN makes magnetic metals, the highest optical frequency at Γ, without any longitudinal shift, was typically 4% from the measured one and at worst 19% (12 crystals), but it gave a stable ferromagnet (hcp Co) a large imaginary mode in two programs."}, "notes": ["The force constants are from frozen waves at 10 distinct wavevectors, on a superlattice that is at least 12 Å across.", "Its magnetic state has less symmetry than its space group, as has any distortion that comes with it, which can split modes, and where it makes two kinds of one named point, the softer is listed.", "The electrons are smeared by 0.15 eV, which weakens any anomaly that comes from the Fermi surface.", "The sums over the modes are given whether or not the crystal survives to each temperature, and leave out anharmonicity, thermal expansion, the electrons' part and the spins' part.", "The k-points can move a metal's low modes far: in our tests a denser mesh raised one by half in one metal, and made a large imaginary one real in another.", "The spectrum is that of this magnetic state, and weak moments that the real metal lacks could hide an instability.", "An instability that the Fermi surface causes between the calculated wavevectors could be missed, as could a weak one to a uniform strain.", "The Debye temperature is that of a Debye spectrum with the same mean frequency, and can lie far from the usual one, which rests on the sound waves.", "The dispersion's lines are in the reciprocal axes of the conventional cell, and run from Γ up to the wave that doubles the primitive cell. A point with * is interpolated, which is least sure for the lowest branches, and can make a real mode imaginary. The moments make some equivalent directions unlike. Each line is only one of those, and its indices don't say which.", "The values leave out spin–orbit coupling.", "The remaining notes are on the crystal's structure and ground state.", "r²SCAN leaves the 4f electron of trivalent Ce at the Fermi level, which can make an insulator a metal. A partly filled 4f shell has several states in r²SCAN, and a calculation can end in one that is up to 0.1 eV per atom above the lowest.", "r²SCAN can give a metal moments that are too large, or that the real one lacks, and can choose the wrong order."], "structure": {"origin_choice": 2, "cell": {"a": 4.429, "c": 10.401}, "sites": [["Ce", "2c", 0.25, 0.25, 0.2502], ["Au", "2a", 0.75, 0.25, 0], ["Au", "2c", 0.25, 0.25, 0.6295], ["Al", "2b", 0.75, 0.25, 0.5], ["Al", "2c", 0.25, 0.25, 0.8708]], "relaxed_in": "r²SCAN", "starting_structure": "a calculated one from the Materials Project"}, "values": {"has_imaginary_modes": false, "highest_frequency_cm-1": 322, "optical_frequencies_at_gamma_cm-1": [56, 56, 57, 57, 64, 64, 69, 92, 93, 93, 95, 102, 102, 102, 106, 241, 249, 249, 253, 256, 256, 270, 270, 286, 286, 311, 321], "frequencies_at_zone_boundary_cm-1": {"Z": [32, 33, 37, 37, 53, 62, 62, 64, 65, 66, 69, 90, 97, 97, 100, 100, 102, 115, 240, 249, 249, 252, 257, 258, 271, 271, 286, 286, 310, 322], "M": [44, 45, 60, 60, 75, 75, 78, 79, 89, 89, 92, 92, 97, 97, 102, 103, 106, 106, 243, 243, 249, 249, 256, 256, 266, 266, 270, 270, 311, 311], "X": [47, 47, 51, 51, 59, 59, 72, 72, 81, 81, 93, 93, 98, 98, 103, 103, 106, 106, 249, 249, 254, 254, 260, 260, 268, 268, 276, 276, 313, 313], "R": [48, 48, 53, 53, 59, 59, 74, 74, 80, 80, 92, 92, 98, 98, 103, 103, 105, 105, 249, 249, 255, 255, 260, 260, 268, 268, 275, 275, 314, 314], "A": [57, 58, 59, 59, 75, 75, 78, 78, 86, 86, 86, 87, 97, 97, 106, 106, 108, 108, 243, 243, 247, 247, 261, 261, 262, 262, 270, 270, 311, 311]}, "dispersion_cm-1": {"(ζ, 0, 0)": {"ζ = 0": [0, 0, 0, 56, 56, 57, 57, 64, 64, 69, 92, 93, 93, 95, 102, 102, 102, 106, 241, 249, 249, 253, 256, 257, 269, 270, 286, 287, 311, 321], "ζ = 1/4*": [35, 38, 52, 52, 59, 63, 66, 67, 73, 77, 90, 95, 96, 97, 98, 100, 102, 107, 240, 254, 254, 255, 258, 263, 264, 266, 281, 283, 311, 318], "ζ = 1/2": [47, 47, 51, 51, 59, 59, 72, 72, 81, 81, 93, 93, 98, 98, 103, 103, 106, 106, 249, 249, 254, 254, 260, 260, 268, 268, 276, 276, 313, 313]}, "(ζ, ζ, 0)": {"ζ = 0": [0, 0, 0, 56, 56, 57, 57, 64, 64, 69, 92, 93, 93, 95, 102, 102, 102, 106, 241, 249, 249, 253, 256, 257, 269, 270, 286, 287, 311, 321], "ζ = 1/4": [46, 48, 50, 56, 66, 69, 73, 74, 79, 85, 90, 92, 93, 97, 97, 100, 107, 108, 237, 253, 256, 258, 261, 262, 263, 269, 270, 283, 311, 315], "ζ = 1/2": [44, 45, 60, 60, 75, 75, 78, 79, 89, 89, 92, 92, 97, 97, 102, 103, 106, 106, 243, 243, 249, 249, 256, 256, 266, 266, 270, 270, 311, 311]}, "(0, 0, ζ)": {"ζ = 0": [0, 0, 0, 56, 56, 57, 57, 64, 64, 69, 92, 93, 93, 95, 102, 102, 102, 106, 241, 249, 249, 253, 256, 257, 269, 270, 286, 287, 311, 321], "ζ = 1/4*": [18, 18, 30, 48, 48, 61, 61, 65, 65, 69, 81, 93, 95, 95, 101, 101, 101, 112, 240, 249, 249, 252, 256, 257, 270, 270, 286, 286, 310, 322], "ζ = 1/2": [32, 33, 37, 37, 53, 62, 62, 64, 65, 66, 69, 90, 97, 97, 100, 100, 102, 115, 240, 249, 249, 252, 257, 258, 271, 271, 286, 286, 310, 322]}}, "density_of_states": {"bin_width_cm-1": 20, "percent_of_modes": [0, 1, 13, 15, 20, 11, 0, 0, 0, 0, 0, 1, 17, 13, 2, 6, 0]}, "mean_frequency_cm-1": 155, "mean_frequency_by_element_cm-1": {"Ce": 95, "Au": 82, "Al": 258}, "debye_temperature_of_the_mean_frequency_K": 297, "widest_gap_cm-1": 121, "branch_groups": [{"branches": 18, "range_cm-1": [0, 115], "kinetic_energy_percent": {"Au": 63, "Ce": 33}}, {"branches": 10, "range_cm-1": [236, 287], "kinetic_energy_percent": {"Al": 94}}, {"branches": 2, "range_cm-1": [310, 322], "kinetic_energy_percent": {"Al": 94}}], "zero_point_energy_meV_per_atom": 28.8, "vibrational_free_energy_meV_per_atom": {"50 K": 28, "100 K": 22, "200 K": -2, "298 K": -36, "600 K": -185, "1000 K": -442}, "vibrational_entropy_J_per_K_mol_atoms": {"50 K": 6.4, "100 K": 15.6, "200 K": 29.2, "298 K": 38.3, "600 K": 55.1, "1000 K": 67.8}, "isochoric_heat_capacity_J_per_K_mol_atoms": {"50 K": 10.2, "100 K": 16.7, "200 K": 21.9, "298 K": 23.5, "600 K": 24.6, "1000 K": 24.8}, "isochoric_specific_heat_at_298_K_J_per_g_K": 0.199, "mean_on_site_force_constant_N_per_m": {"Ce": 80, "Au": 104, "Al": 110}, "rms_displacement_along_one_axis_at_298_K_Å": {"Ce": 0.086, "Au": 0.095, "Al": 0.095}, "rms_displacement_along_one_axis_at_0_K_Å": {"Ce": 0.037, "Au": 0.035, "Al": 0.053}, "rms_displacement_by_axis_at_298_K_Å": {"Ce": {"c": 0.09, "perpendicular to c": 0.084}, "Au": {"c": 0.095, "perpendicular to c": 0.095}, "Al": {"c": 0.093, "perpendicular to c": 0.095}}}, "ground_state": {"method": "r²SCAN", "program": "dft", "energy_above_hull_meV_per_atom": 0, "magnetic_order": "antiferromagnetic"}, "notes_on_the_results": {"notes": ["The zone's boundary is listed only where a wave doubles the cell. The softest mode there has 71% of its kinetic energy on Au, 19% on Ce and 10% on Al, and moves the atoms mostly perpendicular to c.", "The forces are those of its calculated antiferromagnetic order at 0 K."]}, "run_times": {"this_property": ["r²SCAN single point, 64 runs (spin-polarised): from 91 s (20 atoms, 256 k-points) to 1.9 h (40 atoms, 128 k-points) on 16 vCPUs, summing to 42 h.", "r²SCAN single point, with its SCF unconverged, 19 runs (40 atoms, 128 k-points, spin-polarised): 51 min to 2.5 h each on 16 vCPUs, summing to 32 h.", "phonopy, phonon spectrum and thermal properties from given force constants (10 atoms): 2 s on 4 vCPUs (AMD EPYC).", "phonopy, phonon density of states from given force constants (10 atoms): 2 s on 4 vCPUs (AMD EPYC).", "phonopy, phonon dispersion from given force constants (10 atoms): 2 s on 4 vCPUs (AMD EPYC).", "Together these used 1192 vCPU-hours."]}}